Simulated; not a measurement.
{"formula": "Rb2Sc2Bi2S", "space_group": "I4/mmm", "property": "plasma frequency and Fermi velocity", "method": {"name": "r²SCAN+rVV10", "program": "The DFT code and BoltzTraP2 26.3.1", "known_error": "In our tests on 28 metals, its plasma frequencies missed the measured ones by 13% in the median and were mostly too high, most of all in the magnets Fe and FeSn, at 1.7 and 2.6 times the measured."}, "notes": ["BoltzTraP2 interpolated the bands from 108 irreducible k-points. The sums over the Fermi surface are at 300 K, without spin–orbit coupling. The plasma frequency is Drude's, unscreened. All electrons are taken to have one mean free path λ, which isn't calculated. Correlations that make electrons heavier are left out."], "caution": "Some of these results are doubtful; see the notes after them.", "structure": {"cell": {"a": 4.96, "c": 18.55}, "sites": [["Rb", "4e", 0, 0, 0.1802], ["Sc", "4c", 0, 0.5, 0], ["Bi", "4e", 0, 0, 0.3935], ["S", "2a", 0, 0, 0]], "relaxed_in": "r²SCAN+rVV10", "starting_structure": "a calculated one from the Alexandria database"}, "values": {"plasma_frequency_eV": 1.26, "rms_fermi_velocity_1e5_m_per_s": 3.14, "resistivity_times_mean_free_path_1e-16_ohm_m2": 102, "lowest_plasma_frequency_eV": 1.04, "highest_plasma_frequency_eV": 1.36, "resistivity_times_mean_free_path_along_best_axis_1e-16_ohm_m2": 92.1, "resistivity_times_mean_free_path_along_worst_axis_1e-16_ohm_m2": 129}, "ground_state": {"method": "r²SCAN+rVV10", "program": "dft", "energy_above_hull_meV_per_atom": 0, "magnetic_order": "none"}, "notes_on_the_results": {"notes": ["The plasma frequency is 1.36 eV in the ab plane and 1.04 along c, with a root mean square of 1.26. On their own k-mesh, these sums have 0.20 states per eV and atom at the Fermi level.", "The resistivity times λ is 92.1 × 10⁻¹⁶ Ω m² in the ab plane and 129 along c, with a harmonic mean of 102.", "In this method it has few carriers, whose number rests on a slight overlap of the bands, so these figures are only rough.", "The remaining notes are on the crystal's structure and ground state.", "Spin–orbit coupling takes the ground state's density of states at the Fermi level from 0.19 to 0.06 per eV per atom."]}, "run_times": {"this_property": ["r²SCAN+rVV10 single point with band energies (7 atoms, 243 k-points, bands at 46 k-points): 22 s on 4 vCPUs (Intel Xeon).", "r²SCAN+rVV10 single point with band energies, 2 runs (7 atoms, 243 k-points): 5 s (bands at 108 k-points) and 11 s (bands at 320 k-points) on 16 vCPUs (AMD EPYC).", "BoltzTraP2, band interpolation and Boltzmann transport, 2 runs (7 atoms, 3 bands): 2 s (46 irreducible k-points) and 2 s (108 irreducible k-points) on 4 vCPUs (AMD EPYC).", "Together these used 6.0 vCPU-minutes."]}}